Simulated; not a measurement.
{"formula": "BAs", "space_group": "F-43m", "property": "point defect", "of": {"defect": "Al on B's site"}, "method": {"name": "HSE06 supercell at one k-point, with the atoms relaxed from where r²SCAN left them after a search in PBEsol, and corrected for its size, with r²SCAN's changes of energy in a larger supercell of 128 atoms", "program": "VASP 6.6.1, with our DFT code for the band gap and the permittivities, and pydefect 0.10.1 for the correction", "known_error": "This sort of defect wasn't checked systematically, but donors' levels deeper than 0.1 eV were 0.3 eV from measured ones on average, and anion vacancies' 0.5 eV; those tests had no larger supercell and no relaxation in the hybrid."}, "notes": ["An electron that might trap itself beside it wasn't sought. Only the nearest neighbours are listed, so longer bonds may be left out.", "The remaining notes are on the crystal's structure and ground state.", "The gap in r²SCAN is typically 20 to 30% too narrow, by our tests."], "structure": {"cell": {"a": 4.784}, "sites": [["B", "4a", 0, 0, 0], ["As", "4c", 0.25, 0.25, 0.25]], "relaxed_in": "r²SCAN", "starting_structure": "a measured one from the Crystallography Open Database"}, "values": {"host_band_gap_eV": 1.83, "stable_charges": [0], "transition_levels": []}, "ground_state": {"method": "r²SCAN", "program": "our DFT code", "energy_above_hull_meV_per_atom": 19, "magnetic_order": "none"}, "notes_on_the_results": {"notes": ["Charges from +2 to −2 were calculated, in a supercell of 54 atoms whose images lie 10.1 Å apart. There, at one mean-value k-point, away from Γ, VASP relaxed 13 defect structures with PBEsol, and then, with r²SCAN, the best at each charge that the defect held. A relaxation stops, often at its first step in the second functional, once it is predicted to gain under 4 meV more in the first or 8 meV in the second, and that gain is counted. One that runs out of steps may have up to 50 meV left. The size correction (after Kumagai and Oba) uses a static permittivity of 9.4.", "VASP then relaxed the perfect cell and one of the defect's structures in HSE06, on the same lattice. The perfect cell's atoms hardly moved. The valence-band top is the perfect cell's highest level, moved by r²SCAN's step from its k-point to the true top, and the gap of 1.8 eV is HSE06's by our DFT code.", "With r²SCAN, VASP also relaxed the states that are stable or nearly so in a larger supercell, of 128 atoms whose images lie 13.5 Å apart, and corrected them likewise. That changed their energies by −0.20 eV at 0. HSE06 wasn't run in that cell, and its energies at those charges are given the same changes.", "The defect is neutral at every Fermi level, with no level found in the gap. No positive state was found to be stable in the gap. No negative state was found to be stable in the gap.", "Counting from the valence-band top, the study from r²SCAN's energies, in the same gap, has no level in the gap.", "At a charge of 0, it has 4 As at 2.28 Å, where B had 4 As at 2.07 Å.", "The defect's own relaxation in HSE06 gained 0.02 eV at 0."]}, "run_times": {"this_property": ["Our DFT code, r²SCAN single point (2 atoms, 7×7×7 k-mesh): 3 s on 4 vCPUs (AMD EPYC).", "Our DFT code, HSE06 single point with band energies (2 atoms, 8×8×8 k-mesh, bands at 2 k-points): 8 s on 16 vCPUs (AMD EPYC).", "Our DFT code, r²SCAN single point with band energies (2 atoms, 9×9×9 k-mesh, bands at 4 k-points): 4 s on 4 vCPUs (AMD EPYC).", "Our DFT code, r²SCAN DFPT Γ-point phonons, permittivity and Born charges with their ground state (2 atoms, 7×7×7 k-mesh, 7×7×7 k-mesh for the density and further k-points of its own for the field's response): 9 s on 4 vCPUs (AMD EPYC).", "pydefect, finite-size charge corrections, 12 runs: 2 to 3 s each on 4 vCPUs, summing to 25 s.", "Its runs, timed or not, include those on the perfect crystal, and the semilocal search for the defect's structures."]}}